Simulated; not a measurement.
{"formula": "Sr2Rh2Ga", "space_group": "C2/c", "property": "electric field gradients and quadrupole couplings", "method": {"name": "r²SCAN", "program": "dft", "known_error": "In our tests on 74 crystals, 83 quadrupole couplings of various elements lay typically 10% from the measured ones, and within 25% four times in five, though small ones can be far off."}, "notes": ["The gradients are for atoms at rest. Vzz is the tensor's principal value of largest size. A coupling is the size of eQVzz/h, for the isotope's tabulated quadrupole moment Q (Stone, IAEA, INDC(NDS)-0833, 2021)."], "caution": "Some of these results are doubtful; see the notes after them.", "values": {"sites": {"Sr": {"Vzz_1e21_V_per_m2": 8.16, "asymmetry": 0.89, "isotope": "87Sr", "quadrupole_coupling_size_MHz": 60.1, "highest_NQR_line_MHz": 9.34}, "Rh": {"Vzz_1e21_V_per_m2": -9.81, "asymmetry": 0.09}, "Ga": {"Vzz_1e21_V_per_m2": -7.31, "asymmetry": 0.81, "Vzz_axis": "at 24° to its shortest bond (to Rh)", "isotope": "69Ga", "quadrupole_coupling_size_MHz": 30.2, "highest_NQR_line_MHz": 16.7}}}, "structure": {"cell": {"a": 10.244, "b": 5.983, "c": 7.662, "beta": 102.15}, "sites": [["Sr", "8f", 0.1475, 0.1345, 0.143], ["Rh", "8f", 0.1329, 0.3618, 0.5099], ["Ga", "4e", 0, 0.5827, 0.25]], "relaxed_in": "r²SCAN", "starting_structure": "a calculated one from the Open Quantum Materials Database"}, "ground_state": {"method": "r²SCAN", "program": "dft", "energy_above_hull_meV_per_atom": 0, "magnetic_order": "none"}, "notes_on_the_results": {"notes": ["By Löwdin's projections, Ga's p orbital along the axis of Vzz holds 0.73 electrons, and the two across it 0.68 each on average. These counts move charge from anions to cations, so they compare only between sites with like neighbours, and to about 0.03 electron. In our tests an imbalance of under 0.2 electron followed the gradient poorly.", "At Sr and Rh, a coarser mesh of k-points may change the gradient by up to a quarter, or by 0.04 × 10²¹ V/m² where it is small.", "Where the asymmetry is near 1, Vzz's sign and axis say little."]}, "run_times": {"this_property": ["r²SCAN single point with electric field gradients, 2 runs (10 atoms): 21 s (847 k-points) and 40 s (1,764 k-points) on 16 vCPUs (AMD EPYC).", "r²SCAN single point (10 atoms, 400 k-points): 19 s on 16 vCPUs (AMD EPYC).", "Together these used 21 vCPU-minutes."]}}